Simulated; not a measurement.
{"material": "Pm-3m MgAu(110) on Fm-3m Al(110)", "family": "joints between two conductors", "design": {"substrate": "Al", "film": "MgAu", "fit": 1}, "method": "One abrupt interface between two stoichiometric slabs in vacuum, at 0 K, with the film strained to the substrate. Indices are on the axes of each space group's standard setting. Each crystal was relaxed beforehand in r²SCAN+rVV10 in VASP. The learned potential PET-MAD ranked its faces and endings, and with D3 chose the arrangement, and but for magnetic metals and some other magnets set the film's thinning and inner displacements and each slab's far face, which DFT holds as they are. r²SCAN+rVV10 in our DFT code (PAW, 480 eV, dipole correction) relaxed up to 6 Å on each side of the interface, and the same atoms of each slab alone, for up to three pairs of endings. The values are those of the pair with the highest work of separation less the cost of its two cuts, which is the potential's less what the bare slabs gain in DFT.", "check_against_measurements": {"summary": "The works were compared with published values for 30 pairs. The 6 pairs of solid elements, whose values rest on estimated surface energies, were 0.27 J/m² off (root mean square), but the 24 of a metal on a carbide, nitride or boride, mostly measured as liquid drops and then raised by 28% (the median by which the solid metals' calculated surface energies exceed their liquids' measured surface tensions), were 1.3 J/m² too high on average, and their differences hardly beat predicting none (1.15 against 1.26 J/m²). The work functions of 41 faces, nearly all of elements, were 0.31 eV off, and 0.11 eV too low on average. Works between other compounds, and the distance, are unchecked. About a fifth of the library was added after this comparison: most of its magnets, ordered alloys and semimetals, every crystal of over 24 atoms, and those with Pr, Nd or a noble gas.", "properties": {"work of separation": {"bar": "missed, with an error in a change of 1.18 J/m², against a bar of 0.45 and 1.44 for predicting no change", "least_change_taken_as_resolved": "1.45 J/m²"}, "contact potential": {"bar": "missed, with an error in a change of 0.41 eV, against a bar of 0.30 and 0.82 for predicting no change", "least_change_taken_as_resolved": "0.45 eV"}}}, "warnings": ["Nothing tests how far the two crystals would react in time, or whether this interface could be grown. Other faces, endings or oxygen contents can give very different values."], "caution": "Some of these results are doubtful; see the notes after them.", "substrate": {"formula": "Al", "space_group": "Fm-3m", "lattice_lengths_A": [3.978, 3.978, 3.978], "face": "(110)", "cells_in_the_ending": 1, "outer_planes_before_relaxing": "Al, Al at 1.4 Å, Al at 2.8 Å", "bare_work_function_eV": 4.2}, "film": {"formula": "MgAu", "space_group": "Pm-3m", "lattice_lengths_A": [3.253, 3.253, 3.253], "face": "(110)", "cells_in_the_ending": 1, "outer_planes_before_relaxing": "MgAu, MgAu at 2.3 Å", "on_the_relaxed_bare_face": "each element's outermost atom lies at a depth of 0.0 Å for Mg and 0.2 Å for Au", "note": "The lattice lengths are the unstrained crystal's, and the bare levels the strained film's.", "bare_work_function_eV": 4.18}, "fit": "3 cells of MgAu(110) on 4 of Al(110), with [1-11] along [1-10], in 44.8 Å² and 66 atoms; the film is strained by −0.2% and −0.2% in the plane and +0.3% along its normal", "values": {"work_of_separation_J_per_m2": 1.76, "shortest_distance_across_A": 2.53, "contact_potential_eV": -0.03}, "standard_errors": {}, "definitions": {"work_of_separation_J_per_m2": "The energy to part the interface into two relaxed slabs, with the film still strained.", "shortest_distance_across_A": "The shortest distance between an atom of the substrate and one of the film.", "contact_potential_eV": "The film's work function less the substrate's, on the bare faces that join."}, "search": ["the learned potential PET-MAD, with D3's dispersion, relaxed 32 placings, and has a work of separation of 2.14 J/m² for this one", "MgAu ends, before relaxing and in one cell of its face, in MgAu, MgAu at 2.3 Å"], "other_endings": [], "bonding": "shortest distance across 2.53 Å (Au–Al, the film's atom first); contacts within 1.17 times their covalent radii and 0.7 Å of both atoms' shortest: Au–Al 24.6 per nm² at 2.53–2.87 Å, Mg–Al 6.7 per nm² at 2.76–2.92 Å", "structure": {"cell_A": [[5.625, 0.0, 0.0], [0.0, 7.956, 0.0], [0.0, 0.0, 36.0]], "symbols": "Al Al Al Al Al Al Al Al Al Al Al Al Al Al Al Al Al Al Al Al Al Al Al Al Al Al Al Al Al Al Al Al Al Al Al Al Mg Au Mg Au Mg Au Mg Au Mg Au Mg Au Mg Au Mg Au Mg Au Mg Au Mg Au Mg Au Mg Au Mg Au Mg Au", "substrate_atoms": 36, "positions_from_the_learned_potential_A": [[5.63, 0.0, 6.57], [1.41, 1.99, 7.89], [0.0, 3.98, 9.36], [1.41, 1.99, 10.73], [0.0, 0.0, 12.17], [1.41, 2.0, 13.61], [5.62, 0.0, 14.94], [1.42, 1.99, 16.43], [5.62, 0.0, 17.67], [5.63, 3.98, 6.57], [1.41, 5.97, 7.89], [0.0, 7.95, 9.36], [1.41, 5.96, 10.73], [0.0, 3.98, 12.17], [1.4, 5.96, 13.53], [5.62, 3.98, 15.02], [1.39, 5.98, 16.3], [5.62, 3.99, 17.83], [2.81, 0.0, 6.57], [4.22, 1.99, 7.89], [2.81, 3.98, 9.36], [4.22, 1.99, 10.73], [2.81, 0.0, 12.17], [4.22, 2.0, 13.53], [2.81, 0.0, 14.98], [4.22, 1.98, 16.31], [2.8, 0.0, 17.84], [2.81, 3.98, 6.57], [4.22, 5.97, 7.89], [2.81, 7.95, 9.36], [4.22, 5.96, 10.73], [2.81, 3.98, 12.17], [4.22, 5.96, 13.6], [2.81, 3.98, 14.97], [4.19, 5.98, 16.42], [2.81, 3.99, 17.72], [3.73, 5.33, 29.43], [0.92, 5.33, 29.26], [5.61, 4.0, 27.06], [4.67, 6.65, 27.07], [3.73, 5.33, 24.77], [0.92, 5.33, 24.77], [5.6, 4.01, 22.47], [4.53, 6.55, 22.47], [3.94, 5.32, 20.05], [1.25, 5.88, 19.02], [5.6, 0.03, 29.43], [2.79, 0.03, 29.26], [1.86, 6.66, 27.06], [0.92, 1.35, 27.07], [5.61, 0.02, 24.77], [2.8, 0.02, 24.77], [1.74, 6.6, 22.46], [1.05, 1.47, 22.47], [5.61, 0.03, 20.44], [2.79, 0.03, 20.4], [1.85, 2.68, 29.43], [4.67, 2.68, 29.26], [3.73, 1.35, 27.06], [2.79, 4.0, 27.07], [1.86, 2.68, 24.77], [4.67, 2.68, 24.77], [3.84, 1.41, 22.47], [2.79, 4.01, 22.37], [1.67, 2.69, 20.06], [4.35, 2.11, 19.01]], "relaxed_positions_A": [[5.63, 0.0, 6.57], [1.41, 1.99, 7.89], [0.0, 3.98, 9.36], [1.41, 1.99, 10.73], [0.0, 0.0, 12.17], [1.41, 2.0, 13.66], [5.62, 0.0, 15.01], [1.42, 1.99, 16.53], [5.62, 0.01, 17.76], [5.63, 3.98, 6.57], [1.41, 5.97, 7.89], [0.0, 7.95, 9.36], [1.41, 5.96, 10.73], [0.0, 3.98, 12.17], [1.4, 5.96, 13.6], [5.62, 3.98, 15.1], [1.4, 5.98, 16.42], [5.62, 3.99, 17.95], [2.81, 0.0, 6.57], [4.22, 1.99, 7.89], [2.81, 3.98, 9.36], [4.22, 1.99, 10.73], [2.81, 0.0, 12.17], [4.22, 2.0, 13.6], [2.81, 0.0, 15.05], [4.22, 1.98, 16.42], [2.81, 0.01, 17.95], [2.81, 3.98, 6.57], [4.22, 5.97, 7.89], [2.81, 7.95, 9.36], [4.22, 5.96, 10.73], [2.81, 3.98, 12.17], [4.21, 5.96, 13.66], [2.81, 3.98, 15.06], [4.2, 5.98, 16.53], [2.81, 3.99, 17.85], [3.74, 5.33, 29.56], [0.93, 5.33, 29.4], [5.61, 4.0, 27.19], [4.68, 6.65, 27.2], [3.74, 5.33, 24.9], [0.93, 5.33, 24.9], [5.62, 4.0, 22.6], [4.56, 6.58, 22.6], [3.93, 5.31, 20.19], [1.26, 5.87, 19.15], [5.61, 0.03, 29.56], [2.8, 0.02, 29.4], [1.86, 6.65, 27.19], [0.93, 1.35, 27.2], [5.62, 0.02, 24.9], [2.8, 0.02, 24.9], [1.77, 6.58, 22.57], [1.04, 1.42, 22.6], [5.62, 0.02, 20.53], [2.8, 0.02, 20.49], [1.86, 2.68, 29.56], [4.68, 2.68, 29.4], [3.74, 1.35, 27.19], [2.8, 4.0, 27.2], [1.87, 2.67, 24.9], [4.68, 2.67, 24.9], [3.84, 1.41, 22.57], [2.8, 4.0, 22.5], [1.68, 2.69, 20.2], [4.35, 2.11, 19.14]], "largest_force_eV_per_A": 0.02}, "notes_on_the_results": {"warnings": ["The joined cell has rearranged, moving an atom of Au in MgAu by 1.3 Å, and another search could end elsewhere."]}, "run_times": ["structure search with the learned potential PET-MAD and D3 (66 atoms): 93 s on 16 vCPUs (AMD EPYC).", "r²SCAN+rVV10 relaxation of a slab in our DFT code, 3 runs (30 to 66 atoms): 26 to 60 s each on 16 vCPUs (AMD EPYC).", "r²SCAN+rVV10 single point of a slab in our DFT code, 3 runs (30 to 66 atoms): 17 to 56 s each on 16 vCPUs (AMD EPYC, Intel Xeon)."]}